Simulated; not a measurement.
{"formula": "YAu4Bi", "space_group": "F-43m", "property": "electric field gradients and quadrupole couplings", "method": {"name": "r²SCAN", "program": "dft", "known_error": "These runs use's own PAW data, which differ from the ground state's."}, "notes": ["The gradients are for atoms at rest. Vzz is the tensor's principal value of largest size. A coupling is the size of eQVzz/h, for the isotope's tabulated quadrupole moment Q (Stone, IAEA, INDC(NDS)-0833, 2021).", "Spin–orbit coupling is left out, which can move the gradients at and beside Au and Bi. In our tests it moved some heavy elements' by next to nothing, and Bi's in Bi₂Se₃ by over half."], "structure": {"cell": {"a": 7.98}, "sites": [["Y", "4a", 0, 0, 0], ["Au", "16e", 0.6253, 0.6253, 0.6253], ["Bi", "4c", 0.25, 0.25, 0.25]], "relaxed_in": "r²SCAN", "starting_structure": "a calculated one from the Alexandria database"}, "values": {"sites": {"Y": {"Vzz_1e21_V_per_m2": 0.0}, "Au": {"Vzz_1e21_V_per_m2": -22.8, "asymmetry": 0.0, "Vzz_axis": "along ⟨111⟩", "isotope": "197Au", "quadrupole_coupling_size_MHz": 301, "highest_NQR_line_MHz": 151}, "Bi": {"Vzz_1e21_V_per_m2": 0.0}}}, "ground_state": {"method": "r²SCAN", "program": "dft", "energy_above_hull_meV_per_atom": 89, "magnetic_order": "none"}, "notes_on_the_results": {"notes": ["Among the atoms of Au, Vzz lies along 4 different directions.", "By Löwdin's projections in the DFT code, Au's d orbitals hold 9.70 electrons, and dxy + dx²−y² − (dxz + dyz)/2 − dz² is 0.00, with z along the axis of Vzz. These counts move charge from anions to cations, so they compare only between sites with like neighbours, and to about 0.03 electron. A positive imbalance makes Vzz more positive, but uneven p orbitals, which aren't counted, often outweigh it.", "The gradient at Au is less sure than the known error says. Those of linear gold(I) were 11 to 38% too small, and those of square-planar gold(III) up to 1.9 mm/s off, most of all where the measured one is near zero."]}, "run_times": {"this_property": ["r²SCAN single point with electric field gradients (6 atoms, 15×15×15 k-mesh): 26 s on 4 vCPUs (Intel Xeon).", "r²SCAN single point with electric field gradients on a coarser k-mesh as a check (6 atoms, 11×11×11 k-mesh): 14 s on 4 vCPUs (Intel Xeon).", "r²SCAN single point (6 atoms, 9×9×9 k-mesh): 7 s on 4 vCPUs (AMD EPYC).", "Together these used 3.1 vCPU-minutes."]}}